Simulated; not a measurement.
{"formula": "K3PuBr7", "space_group": "Cm", "property": "band gap", "method": {"name": "HSE06, without phonons or spin–orbit coupling", "program": "dft", "known_error": "We have no test on such magnets, and in our tests on four magnetic dioxides of actinides HSE06 missed the measured gap by 0.3 eV on average."}, "notes": ["The least direct gap is taken within one spin.", "HSE06 with spin–orbit coupling isn't set up here for magnets.", "Spin–orbit coupling, which is left out, splits a partly filled f shell, and may change this gap markedly.", "Coordinates of k are in the reciprocal axes of the conventional cell.", "The remaining notes are on the crystal's structure and ground state.", "A partly filled 5f shell has several states in r²SCAN, and a calculation can end in one that is up to 0.1 eV per atom above the lowest, with another gap and another ranking of the magnetic orders.", "r²SCAN puts the filled 5f levels of plutonium too high and the empty ones too low, so the real gap may be much wider than r²SCAN's, as it was by 1.5 to 2 eV in our tests of three dioxides.", "The ground state's two gaps alone don't show whether spin–orbit coupling has inverted the bands.", "r²SCAN+rVV10 can choose the wrong magnetic order, or give one to a crystal that really has none."], "caution": "The crystal's structure or ground state is in some doubt; see the notes after the results.", "structure": {"cell": {"a": 9.405, "b": 11.156, "c": 7.589, "beta": 103.33}, "sites": [["K", "2a", 0, 0, 0], ["K", "4b", -0.0081, 0.2718, 0.5324], ["Pu", "2a", 0.4916, 0, 0.0359], ["Br", "2a", 0.3264, 0, 0.2974], ["Br", "2a", 0.6501, 0, 0.7709], ["Br", "2a", 0.9797, 0, 0.5662], ["Br", "4b", 0.1709, 0.3246, 0.225], ["Br", "4b", 0.3136, 0.176, 0.8451]], "relaxed_in": "r²SCAN+rVV10", "starting_structure": "a calculated one from the Alexandria database"}, "values": {"band_gap_eV": 1.11, "gap_type": "indirect", "valence_top_at": "Γ", "conduction_bottom_at": "zone-boundary point k = (0, 0, 0.5)", "least_direct_gap_eV": 1.21, "least_direct_gap_at": "zone-boundary point k = (0, 1, 0)", "band_gap_with_spin_orbit_eV": null}, "ground_state": {"method": "r²SCAN+rVV10", "program": "dft", "energy_above_hull_meV_per_atom": 63, "band_gap_eV": 0.34, "band_gap_with_spin_orbit_eV": 0.46, "magnetic_order": "ferromagnetic", "kind_of_order_is_decided_in_this_method": false}, "notes_on_the_results": {"notes": ["Both edges belong to the majority spin.", "The remaining notes are on the crystal's structure and ground state.", "The crystal's relaxation moved far from the starting structure.", "The ground state's moments on plutonium are the spins alone, without the orbital moments that spin–orbit coupling brings. The real moments on plutonium, and their order, may be quite different, or they may vanish.", "The magnetic order is undecided, since the lowest states are too close to rank with confidence. The spins lie 7.3 Å or more apart and hardly couple, so they would be paramagnetic at all but the lowest temperatures."]}, "run_times": {"this_property": ["HSE06 single point with band energies, 2 runs (11 atoms, 3×3×3 k-mesh, bands at 6 k-points, spin-polarised): 10 to 14 min each on 16 vCPUs (Intel Xeon).", "PBEsol+U single point, 2 runs (11 atoms, 8 k-points, spin-polarised): 20 to 39 s each on 4 vCPUs (Intel Xeon).", "PBEsol+U search for the lowest filling of the orbitals (11 atoms, 8 k-points, spin-polarised, light settings): 2.1 min on 4 vCPUs (Intel Xeon).", "Together these used 6.7 vCPU-hours."]}}